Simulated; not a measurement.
{"formula": "VCl3", "space_group": "R-3", "property": "relaxed structure and ground state", "method": {"name": "revPBE+D3", "program": "dft", "in_general": "The crystal is relaxed with density functional theory in a plane-wave PAW code, using revPBE+D3, with spin. That is revPBE, a GGA functional, with the D3(BJ) correction for dispersion forces. DFT starts from a learned potential's guess (PET-MAD or PET-OMat) where that lies near the starting structure, and from the starting structure too where the guess goes far. A few collinear magnetic orders are tried wherever a moment survives, and the relaxation keeps the starting symmetry unless such an order lowers it. All this is at 0 K, for perfectly ordered crystals, without zero-point energy, spin–orbit coupling or a Hubbard U.", "caveats": ["The ground state's runs didn't search the filling of the open d or f shell, so a state of lower energy, perhaps with a gap, may have been missed."]}, "values": {"volume_Å3_per_atom": 21.46, "density_g_per_cm3": 3.04, "formation_energy_eV_per_atom": -1.297, "band_gap_eV": 0.0, "magnetic_order": "ferromagnetic", "net_spin_moment_μB_per_formula_unit": 2.0, "largest_atomic_spin_moment_μB": 1.69}, "structure": {"cell": {"a": 5.905, "c": 17.056}, "sites": [["V", "6c", 0, 0, 0.1666], ["Cl", "18f", 0.0002, 0.3435, 0.4201]], "relaxed_in": "revPBE+D3", "starting_structure": "a measured one from the Crystallography Open Database", "before_relaxation": {"space_group": "R-3", "cell": {"a": 6.012, "c": 17.34}, "sites": [["V", "6c", 0, 0, 0.1667], ["Cl", "18f", 0, 0.3333, 0.422]]}}, "measured": ["Measured at an unlisted temperature: a = 6.012 Å and c = 17.340 Å (Klemm and Krose, Zeitschrift für anorganische und allgemeine Chemie 253, 218, 1947; COD 1536707). Cells that old were often given in kX units, and so may be 0.2% too short. The relaxed volume is 5.1% smaller. In the measured cell, the relaxed fractional coordinates put every atom within 0.07 Å of its measured place."], "notes_on_the_results": {"notes": ["Relaxed VCl₃: space group R-3, 8 atoms in the primitive cell, 21.46 Å³ per atom, 3.04 g/cm³", "Neighbours: V has 6 Cl at 2.37 Å [VCl₆ octahedron]. Cl has 2 V at 2.37 Å (92° apart). The shortest V–V distance is 3.41 Å.", "The strongest bonds, judged by their lengths, form layers, and the shortest contact between those is Cl–Cl at 3.54 Å.", "DFT ends in this structure both from the starting structure and from a learned potential's guess.", "Formation energy: −1.297 eV per atom, from bcc V (space group Im-3m) and Cl₂ molecules.", "Magnetism: ferromagnetic, with a net moment of 2.00 μB per formula unit (μ₀M = 0.272 T). The moments within atomic spheres, whose radii are about 0.4 of each atom's shortest bond and so grow with it, are V 1.69 μB.", "This is the lowest state found from 14 collinear starts. On the structure relaxed from parallel spins, rougher runs with fewer k-points give the states these energies in meV per V, by the share of V–V pairs that are opposed: parallel, 0; none at 3.41 Å, all at 5.68 Å and all at 6.63 Å, +6.2; 1/3 at 3.41 Å, none at 5.68 Å and 4/9 at 6.63 Å, +27; 1/3 at 3.41 Å, all at 5.68 Å and 5/9 at 6.63 Å, +27; all at 3.41 Å, all at 5.68 Å and 1/3 at 6.63 Å, +125. With each relaxed and with the full k-points, the best other state lies 5.3 meV per V higher. The list leaves out further states, from +27 up.", "The V ions lie on a symmetry axis with their d level partly filled. Uniform strains that split it led to no clearly lower state, but no run started from a Jahn–Teller distortion that alternates from ion to ion. So revPBE+D3 could have missed a gap that needs such a distortion, or an order of the orbitals or charges.", "Band gap (revPBE+D3): none, so it is a metal. The density of states at the Fermi level, averaged over about 0.1 eV, is 0.85 per eV per atom. Its spin polarisation is 100%, in favour of the majority spin. It is a half-metal: the minority spin has a gap of 3.12 eV, with the Fermi level 1.88 eV above the gap's lower edge."]}, "run_times": {"this_calculation": ["revPBE+D3 single point, 13 runs: from 6 s (8 atoms, 100 k-points, light settings) to 40 s (8 atoms, 81 k-points, spin-polarised, light settings) on 4 vCPUs (Intel Xeon), summing to 3.0 min.", "revPBE+D3 single point, 5 runs (spin-polarised, light settings): from 4 s (16 atoms, 64 k-points) to 9 s (32 atoms, 32 k-points) on 16 vCPUs (AMD EPYC), summing to 29 s.", "revPBE+D3 relaxation, 11 runs (spin-polarised): from 4 s (8 atoms, 245 k-points, 2 steps) to 57 s (32 atoms, 72 k-points, 10 steps) on 16 vCPUs, summing to 4.0 min.", "revPBE+D3 relaxation (8 atoms, 98 k-points, spin-polarised, 5 steps): 9 s on 4 vCPUs (Intel Xeon).", "revPBE+D3 single point with band energies, 3 runs (8 atoms, 864 k-points, spin-polarised): from 7 s (bands at 41 k-points) to 16 s (bands at 246 k-points) on 16 vCPUs, summing to 31 s.", "s-dftd3, D3 dispersion energies at several volumes (8 atoms): 1 s on 4 vCPUs (AMD EPYC).", "Together these used 92 vCPU-minutes."]}}